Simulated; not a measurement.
{"formula": "HfAu2", "space_group": "I4/mmm", "property": "relaxed structure and ground state", "method": {"name": "MS2", "program": "VASP 6.6.1", "in_general": "The crystal is relaxed with density functional theory in VASP, a plane-wave PAW code, using MS2, a meta-GGA functional, with spin. DFT starts from a learned potential's guess (PET-MAD or PET-OMat) where that lies near the starting structure, and from the starting structure too where the guess goes far. A few collinear magnetic orders are tried wherever a moment survives, and the relaxation keeps the starting symmetry unless such an order lowers it. All this is at 0 K, for perfectly ordered crystals, without zero-point energy, spin–orbit coupling, a Hubbard U or long-range dispersion forces. VASP gives the energies, forces and stresses, and our own optimiser moves the atoms and the cell, with the stress corrected for the finite cutoff. In our tests, runs on one structure settled in states up to 0.17 eV per atom apart, and volumes were up to 8% too small."}, "structure": {"cell": {"a": 3.515, "c": 8.653}, "sites": [["Hf", "2a", 0, 0, 0], ["Au", "4e", 0, 0, 0.3319]], "relaxed_in": "MS2", "starting_structure": "a calculated one from the Materials Project", "before_relaxation": {"space_group": "I4/mmm", "cell": {"a": 3.546, "c": 8.713}, "sites": [["Hf", "2a", 0, 0, 0], ["Au", "4e", 0, 0, 0.3326]]}}, "values": {"volume_Å3_per_atom": 17.82, "density_g_per_cm3": 17.78, "formation_energy_eV_per_atom": -0.607, "band_gap_eV": 0.0, "magnetic_order": "none"}, "notes_on_the_results": {"notes": ["Relaxed HfAu₂: space group I4/mmm, 3 atoms in the primitive cell, 17.82 Å³ per atom, 17.78 g/cm³", "Neighbours: Hf has 10 Au (2 at 2.87 and 8 at 2.88 Å) and 4 Hf at 3.51 Å. Au has 5 Au (4 at 2.86 and 1 at 2.91 Å) and 5 Hf (1 at 2.87 and 4 at 2.88 Å).", "Formation energy: −0.607 eV per atom, from hcp Hf (space group P6_3/mmc) and fcc Au (space group Fm-3m).", "Magnetism: no moments. No lower state came from starting with parallel spins.", "Band gap (MS2): none, so it is a metal. The density of states at the Fermi level, averaged over about 0.1 eV, is 0.49 per eV per atom."]}, "run_times": {"this_calculation": ["VASP, MS2 single point, 3 runs (3 atoms, light settings): from 40 s (512 k-points) to 73 s (75 k-points, spin-polarised) on 4 vCPUs, summing to 2.9 min.", "The learned potential PET-OMat, finite-difference Hessian to precondition DFT's relaxation, 2 runs (3 atoms): 9 to 14 s each on 4 vCPUs.", "VASP, MS2 relaxation (3 atoms, 400 k-points, 4 steps): 3.6 min on 4 vCPUs (AMD EPYC).", "VASP, MS2 relaxation (3 atoms, 2,025 k-points, 3 steps): 3.5 min on 16 vCPUs (AMD EPYC).", "VASP, MS2 single point with band energies (3 atoms, 864 k-points, bands at 184 k-points): 3.6 min on 4 vCPUs (AMD EPYC).", "Together these used 98 vCPU-minutes."]}}